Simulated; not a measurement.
{"formula": "BaAu2GeSe3S", "space_group": "P1", "property": "quasiparticle band gap", "method": {"name": "G₀W₀ from r²SCAN, without phonons or spin–orbit coupling, but for the values that name the coupling", "program": "dft", "known_error": "In our tests on 16 compounds of silver, whose filled d levels lie near the valence top, G₀W₀ from r²SCAN was 0.2 eV narrower than the measured gap on average."}, "notes": ["For the gap with spin–orbit coupling, each band edge is moved as the coupling moves it in r²SCAN.", "The DFT code gives the quasiparticle levels, and our own scripts extrapolate them in plane waves and k-points and interpolate them onto a denser mesh of k-points.", "Coordinates of k are in the reciprocal axes of the conventional cell."], "caution": "Some of these results are doubtful; see the notes after them.", "structure": {"cell": {"a": 6.605, "b": 6.539, "c": 6.601, "alpha": 77.55, "beta": 59.74, "gamma": 60.65}, "sites": [["Ba", "1a", 0, 0, 0], ["Au", "1a", 0.4775, 0.3375, 0.6877], ["Au", "1a", 0.5014, 0.6854, 0.3264], ["Ge", "1a", -0.0007, 0.5015, 0.5115], ["Se", "1a", 0.3769, 0.4917, 0.1614], ["Se", "1a", 0.6251, 0.849, 0.5204], ["Se", "1a", 0.9589, 0.1625, 0.5011], ["S", "1a", 0.0226, 0.508, 0.8376]], "relaxed_in": "r²SCAN+rVV10", "starting_structure": "a calculated one from the Open Quantum Materials Database"}, "values": {"band_gap_eV": 1.61, "gap_type": "indirect, but nearly direct", "valence_top_at": "zone-boundary point k = (0, 0.5, −0.5)", "conduction_bottom_at": "Γ", "least_direct_gap_eV": 1.63, "least_direct_gap_at": "zone-boundary point k = (0, 0.5, −0.5)", "numerical_error_eV": 0.08, "quasiparticle_weight_at_valence_top": 0.78, "quasiparticle_weight_at_conduction_bottom": 0.8, "gap_between_the_same_states_in_r²SCAN_eV": 0.89, "gap_between_the_same_states_with_bare_exchange_eV": 6.3, "band_gap_with_spin_orbit_eV": 1.57, "least_direct_gap_with_spin_orbit_eV": 1.61}, "ground_state": {"method": "r²SCAN+rVV10", "program": "dft", "energy_above_hull_meV_per_atom": 25, "band_gap_eV": 0.8, "band_gap_with_spin_orbit_eV": 0.77, "magnetic_order": "none"}, "notes_on_the_results": {"notes": ["G₀W₀ starts from r²SCAN without rVV10, whose gap on this structure is 0.83 eV.", "Other k-points, in another valley or along a flat band, lie so near an edge in energy that whether the gap is direct is too close to tell. Taken at face value, the conduction band is 0.02 eV higher at the zone-boundary point k = (0, 0.5, −0.5) than at Γ.", "In r²SCAN+rVV10 the conduction-band bottom is at the zone-boundary point k = (0, 0.5, −0.5), where G₀W₀'s band is too near its own bottom to tell which is lower.", "On 27 k-points, with the screening and the empty bands cut off at 100 eV, G₀W₀'s gap is an unconverged 1.42 eV. Extrapolating the mesh, from 8 and 27 points, changes that by −0.03 eV. Extrapolating the basis, by runs with harder PAW files and cutoffs of up to 260 eV on a coarser mesh, and by a remainder that is fitted to higher cutoffs in small cells, changes it by +0.23 eV. An edge lies between the mesh's points, where the correction is interpolated. The numerical error is about ±0.08 eV, mostly from the basis."]}, "run_times": {"this_property": ["G₀W₀@r²SCAN quasiparticle energies with their ground state, 4 runs (8 atoms): from 18 s (4 k-points, 545 bands, 100 eV screening cutoff) to 59 s (4 k-points, 1,090 bands, 165 eV screening cutoff) on 4 vCPUs (Intel Xeon), summing to 2.6 min.", "G₀W₀@r²SCAN quasiparticle energies with their ground state, 2 runs (8 atoms): 49 s (3×3×3 k-mesh, 545 bands, 100 eV screening cutoff) and 1.8 min (4 k-points, 2,099 bands, 260 eV screening cutoff) on 16 vCPUs (Intel Xeon).", "r²SCAN+rVV10 single point with band energies, 2 runs (8 atoms, 5×5×5 k-mesh): 15 s (bands at 13 k-points) and 17 s (bands at 2 k-points) on 16 vCPUs (Intel Xeon).", "r²SCAN single point (8 atoms, 4×4×4 k-mesh): 18 s on 4 vCPUs (AMD EPYC).", "r²SCAN single point (8 atoms, 6×6×6 k-mesh): 14 s on 16 vCPUs (AMD EPYC).", "r²SCAN single point with band energies (8 atoms, 5×5×5 k-mesh, bands at 260 k-points): 33 s on 16 vCPUs (AMD EPYC).", "r²SCAN single point with band energies (8 atoms, 5×5×5 k-mesh, bands at 7 k-points): 31 s on 4 vCPUs (AMD EPYC).", "r²SCAN+SOC single point with band energies (8 atoms, 4×4×4 k-mesh, with a search for the band edges over many further k-points): 67 s on 16 vCPUs (Intel Xeon).", "r²SCAN single point with band energies (8 atoms, 5×5×5 k-mesh, bands at 2 k-points): 41 s on 4 vCPUs (Intel Xeon).", "Together these used 98 vCPU-minutes."]}}